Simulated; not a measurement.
{"formula": "SrCo4In2Ge4", "space_group": "I-42m", "property": "band gap", "method": {"name": "HSE06, without phonons or spin–orbit coupling, but for the values that name the coupling", "program": "dft", "known_error": "In our tests on eight compounds of Cr, Fe, Co or Ni without moments, HSE06's gap was always wider than the measured one, by 0.5 to 2.3 eV, about as much as it lay above plain r²SCAN's."}, "notes": ["HSE06's band edges were sought on its k-mesh, at points where the ground state's bands lie at or near their edges, and where its own levels pointed to a narrower gap. So a place that symmetry doesn't fix is usually taken from those bands, and is only rough.", "Coordinates of k are in the reciprocal axes of the conventional cell.", "The remaining notes are on the crystal's structure and ground state.", "r²SCAN puts the magnetic metals Cr, Fe and Co too low in energy beside many of their compounds, so one that has been made can seem unstable, most of all where that element is among its competing phases."], "structure": {"cell": {"a": 6.658, "c": 8.243}, "sites": [["Sr", "2a", 0, 0, 0], ["Co", "8i", 0.1466, 0.1466, 0.399], ["In", "4c", 0, 0.5, 0], ["Ge", "8i", 0.1888, 0.1888, 0.6938]], "relaxed_in": "r²SCAN", "starting_structure": "a calculated one, made by putting other elements into a structure from the Materials Project or the Crystallography Open Database and relaxing it with the learned potential PET-OMat"}, "values": {"band_gap_eV": 0.44, "gap_type": "indirect", "valence_top_at": "zone-boundary point k = (0.5, 0.5, 0)", "conduction_bottom_at": "zone-boundary point k = (0.5, 0, 0.5)", "least_direct_gap_eV": 0.66, "least_direct_gap_at": "near k = (0.31, 0, 0.41)", "band_gap_with_spin_orbit_eV": 0.44}, "ground_state": {"method": "r²SCAN", "program": "dft", "energy_above_hull_meV_per_atom": 27, "band_gap_eV": 0.27, "magnetic_order": "none"}, "notes_on_the_results": {"notes": ["Spin–orbit coupling doesn't change the gap in r²SCAN on this structure, and so is taken not to change HSE06's."]}, "run_times": {"this_property": ["HSE06 single point with band energies, 3 runs (11 atoms, 5×5×5 k-mesh): from 45 s (bands at 6 k-points) to 56 s (bands at 15 k-points) on 16 vCPUs (AMD EPYC), summing to 2.5 min.", "r²SCAN+SOC single point with band energies (11 atoms, 5×5×5 k-mesh, with a search for the band edges over many further k-points): 38 s on 16 vCPUs (AMD EPYC).", "Together these used 50 vCPU-minutes.", "Of these, the runs added for a study of the band edges with spin–orbit coupling (methods run: r²SCAN+SOC) used 10 vCPU-minutes.", "A calculation may also rest on runs that weren't added for it."]}}